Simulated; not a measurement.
{"formula": "Co3OF5", "space_group": "P-1", "property": "a calculation that gave no result", "of": {"calculation": "magnetocrystalline anisotropy", "settings": {"functional": "r2SCAN", "self-consistent": false}}, "method": {"name": "magnetocrystalline anisotropy, for the crystal as relaxed in r²SCAN+U (U = 2.3 eV on Co)", "program": "dft"}, "notes": ["The remaining notes are on the crystal's structure and ground state.", "In our tests on five chlorides and bromides, the gap in r²SCAN with a U was up to 1.5 eV too narrow. We have tested no fluoride, whose gap may be several eV too narrow.", "r²SCAN+U can choose the wrong magnetic order, or give one to a crystal that really has none."], "structure": {"cell": {"a": 4.669, "b": 5.596, "c": 7.786, "alpha": 87.65, "beta": 88.68, "gamma": 88.23}, "sites": [["Co", "1a", 0, 0, 0], ["Co", "1e", 0.5, 0.5, 0], ["Co", "2i", 0.0124, 0.3242, 0.6639], ["Co", "2i", 0.4706, 0.8538, 0.6782], ["O", "2i", 0.2045, 0.0337, 0.7697], ["F", "2i", 0.1958, 0.6992, 0.103], ["F", "2i", 0.2098, 0.3617, 0.4268], ["F", "2i", 0.3016, 0.2036, 0.1066], ["F", "2i", 0.3077, 0.5388, 0.7621], ["F", "2i", 0.307, 0.8685, 0.4364]], "relaxed_in": "r²SCAN+U (U = 2.3 eV on Co)", "starting_structure": "a calculated one from the Materials Project"}, "ground_state": {"method": "r²SCAN+U", "program": "dft", "energy_above_hull_meV_per_atom": 49, "magnetic_order": "ferrimagnetic"}, "notes_on_the_results": {"notes": ["The anisotropy is not settled, since the spins' response to spin–orbit coupling comes out unstable. An unstable response may be the method's fault, or the calculated collinear order may be no minimum.", "The remaining notes are on the crystal's structure and ground state.", "Another structure of this formula, one from the Materials Project in space group Pmn2_1, lies 6 meV per atom below the crystal."]}, "run_times": {"this_calculation": ["r²SCAN single point with force-theorem magnetic anisotropy, stopped by an error, 3 runs (18 atoms, 48 k-points, spin-polarised): 2.7 to 3.9 min each on 16 vCPUs (AMD EPYC), summing to 9.2 min."]}}